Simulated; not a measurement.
{"material": "amorphous Ge₃₀S₅₀Te₂₀", "nominal_atomic_percent": {"Ge": 30.0, "S": 50.0, "Te": 20.0}, "how_its_cells_were_made": "A learned potential (a NEP) cooled 6 melts of about 100 atoms (starting temperature 1200 K) at 0.7 K/ps, under 0.3 GPa, and another, PET-MAD, annealed them. VASP, in r²SCAN+rVV10 without spin, then relaxed each glass's atoms and volume at 0 K. The melts were cooled under a load, which was chosen to bring six trial glasses near their measured densities. So fast a quench leaves more disorder than a real glass has, and the composition may really crystallise or unmix.", "cell": "Number 2 of 6. One cell's values scatter about the glass's.", "atoms_in_the_cell": {"Ge": 30, "S": 50, "Te": 20}, "structure": {"method": "A learned potential's quench, last relaxed in r²SCAN+rVV10 by our DFT code.", "cubic_cell_side_angstrom": 14.547, "positions_angstrom": {"Ge": [[5.03, 8.27, 12.08], [7.84, 3.9, 8.47], [3.24, 11.13, 10.65], [3.15, 3.03, 2.21], [2.41, 5.06, 4.93], [6.43, 6.88, 9.85], [1.54, 11.38, 0.9], [14.17, 5.51, 13.74], [3.07, 11.33, 7.03], [4.91, 11.09, 1.76], [8.56, 2.97, 5.11], [11.3, 0.75, 4.76], [9.29, 0.67, 7.83], [14.47, 8.29, 0.27], [11.69, 14.1, 13.76], [7.91, 10.88, 3.54], [4.28, 13.02, 13.39], [12.59, 5.93, 2.76], [8.8, 2.43, 0.99], [10.15, 13.16, 2.26], [13.96, 6.35, 6.08], [4.74, 5.35, 7.41], [2.89, 1.63, 13.59], [1.41, 2.91, 11.34], [13.48, 13.4, 2.21], [12.97, 8.58, 8.5], [6.03, 2.55, 2.69], [1.39, 4.2, 7.94], [4.97, 12.04, 4.93], [0.3, 10.7, 8.99]], "S": [[11.4, 0.99, 6.98], [3.95, 10.23, 8.75], [7.25, 0.91, 2.0], [13.73, 14.24, 0.15], [14.53, 10.43, 14.18], [4.63, 6.33, 11.03], [3.03, 9.88, 1.56], [1.7, 3.24, 5.97], [2.83, 5.77, 8.48], [7.14, 11.9, 5.37], [5.71, 11.56, 14.26], [4.58, 5.4, 5.19], [0.88, 11.49, 6.98], [4.63, 12.95, 2.91], [5.65, 3.48, 8.24], [8.88, 2.16, 9.45], [12.98, 8.33, 6.25], [10.42, 2.6, 3.87], [7.27, 4.12, 3.7], [6.79, 8.88, 10.78], [1.57, 2.37, 9.19], [12.63, 10.78, 8.84], [3.17, 3.61, 12.56], [12.88, 4.93, 4.76], [8.34, 12.07, 1.67], [9.94, 13.59, 4.41], [1.79, 1.79, 0.99], [4.21, 1.9, 3.83], [11.91, 11.82, 2.03], [6.02, 7.13, 7.68], [3.86, 10.15, 5.3], [4.59, 12.83, 11.19], [3.16, 9.53, 12.16], [1.17, 11.98, 10.58], [1.34, 0.84, 12.19], [10.46, 0.43, 0.98], [1.92, 4.77, 2.81], [4.95, 3.73, 1.1], [2.15, 12.93, 13.95], [9.08, 4.49, 6.7], [0.81, 12.36, 2.78], [13.94, 5.22, 8.02], [0.54, 8.5, 9.27], [13.34, 0.45, 3.85], [4.06, 13.29, 6.53], [8.14, 5.42, 10.1], [1.45, 6.97, 5.46], [4.86, 0.59, 13.82], [12.93, 7.39, 13.48], [6.22, 9.6, 2.8]], "Te": [[11.05, 7.13, 9.41], [13.26, 4.03, 1.1], [11.67, 1.05, 11.7], [10.51, 3.36, 12.69], [9.17, 12.77, 8.81], [10.82, 11.79, 12.86], [13.68, 8.28, 2.73], [13.9, 4.43, 11.44], [9.14, 7.67, 5.64], [9.41, 6.77, 13.16], [5.65, 7.83, 14.51], [7.06, 5.54, 13.88], [8.64, 12.72, 11.49], [9.97, 6.03, 2.58], [9.3, 8.82, 8.17], [1.89, 6.68, 14.21], [7.4, 0.92, 6.07], [9.74, 8.19, 0.99], [7.96, 2.35, 12.99], [10.14, 9.75, 4.22]]}}, "density": {"method": "The volume that VASP's r²SCAN+rVV10 gave after the learned potential's quench.", "known_error": "It was about 4% under the measured density in 32 chalcogenide glasses and films.", "g_per_cm3": 3.42}, "thermal_conductivity": {"method": "Calculated by the harmonic theory of Allen and Feldman, in r²SCAN+rVV10 without spin, by our plane-wave PAW DFT code. That relaxed the cell's atoms again at its volume, to 0.003 eV/Å, and found its force constants by perturbation theory, at 300 eV and Γ. They were interpolated to 4×4×4 wavevectors, with the long-ranged forces of the Born charges. A mode's diffusivity sums its couplings to the others by the heat flux, and we gave that sum's delta function a Gaussian's standard deviation of 0.52 meV, which is four spacings of the lower half of the modes. The modes have Bose–Einstein statistics, and the structure is frozen at every temperature. Anharmonicity, the long free paths of sound waves, any electrons' heat and a film's interfaces are left out.", "known_error": "It usually reads low, and it failed its check on changes. For about 35 chalcogenide glasses and films at room temperature, it gave a median of about 0.75 of the measured value, and 0.6 to 1.15 for eight in ten. Most bulk selenides read about 0.7, as did Ge₂Sb₂Te₅, the best-measured film, while one laboratory's films and two Te-rich glasses mostly read high. It followed the changes among bulk Ge–Ga–Se glasses, but among like tellurides it did worse than assuming none. Other temperatures are unchecked, and many such glasses soften or crystallise below 600 K.", "at_300_k_w_per_m_k": 0.162, "along_x_y_and_z_at_300_k_w_per_m_k": [0.157, 0.123, 0.207], "by_temperature_w_per_m_k": {"100 K": 0.133, "150 K": 0.147, "200 K": 0.155, "250 K": 0.159, "300 K": 0.162, "400 K": 0.165, "500 K": 0.167, "600 K": 0.168}}, "dielectric_response": {"method": "Perturbation theory in r²SCAN+rVV10 by our DFT code, on one shifted k-point, with the ions' part from the harmonic modes at Γ. One soft mode can dominate that part in a cell.", "known_error": "These weren't checked against measurements, and defect levels in a quenched cell's gap can inflate them. In 99 chalcogenide cells the electronic constant was a median 6% above that of a method in VASP, and the static one 9%.", "electronic_dielectric_constant": 5.59, "static_dielectric_constant": 7.64, "mean_born_charges_e": {"Ge": 2.55, "S": -1.44, "Te": -0.24}}, "run_times": ["r²SCAN+rVV10 relaxation, perturbation theory with a field and Allen–Feldman sums in our DFT code (100 atoms): 787 s on 16 vCPUs (AMD EPYC)."]}